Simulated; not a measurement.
{"formula": "PaTcIn", "space_group": "C2/m", "property": "plasma frequency and Fermi velocity", "method": {"name": "r²SCAN", "program": "The DFT code and BoltzTraP2 26.3.1", "known_error": "In our tests on 28 metals, its plasma frequencies missed the measured ones by 13% in the median and were mostly too high, most of all in the magnets Fe and FeSn, at 1.7 and 2.6 times the measured."}, "notes": ["BoltzTraP2 interpolated the bands from 1203 irreducible k-points. The sums over the Fermi surface are at 300 K, without spin–orbit coupling. The plasma frequency is Drude's, unscreened. All electrons are taken to have one mean free path λ, which isn't calculated. Correlations that make electrons heavier are left out.", "In reality an actinide's 5f bands are much changed by spin–orbit coupling and by correlation, which are left out, so these figures are only a rough guide wherever those bands reach the Fermi level.", "The remaining notes are on the crystal's structure and ground state.", "Few compounds of Pa have been made, so a missing competing phase is likelier than usual.", "DFT can miss strong correlation in the 5f bands of protactinium, so the real states at the Fermi level may be quite different."], "values": {"plasma_frequency_eV": 2.44, "rms_fermi_velocity_1e5_m_per_s": 2.98, "resistivity_times_mean_free_path_1e-16_ohm_m2": 26.5, "lowest_plasma_frequency_eV": 2.13, "highest_plasma_frequency_eV": 2.78, "resistivity_times_mean_free_path_along_best_axis_1e-16_ohm_m2": 20.4, "resistivity_times_mean_free_path_along_worst_axis_1e-16_ohm_m2": 33.9}, "structure": {"cell": {"a": 11.401, "b": 4.919, "c": 4.897, "beta": 105.19}, "sites": [["Pa", "4i", 0.1341, 0, 0.3231], ["Tc", "4i", 0.1905, 0, 0.8179], ["In", "4i", 0.4236, 0, 0.202]], "relaxed_in": "r²SCAN", "starting_structure": "a calculated one from the Alexandria database"}, "ground_state": {"method": "r²SCAN", "program": "dft", "energy_above_hull_meV_per_atom": 0, "magnetic_order": "none"}, "notes_on_the_results": {"notes": ["The plasma frequency is 2.78 eV normal to the ab plane, 2.36 along a and 2.13 along b, with a root mean square of 2.44. On their own k-mesh, these sums have 0.56 states per eV and atom at the Fermi level.", "The resistivity times λ is 20.4 × 10⁻¹⁶ Ω m² at 11° from the normal to the ab plane, 28.7 at 11° from a and 33.9 along b, with a harmonic mean of 26.5."]}, "run_times": {"this_property": ["r²SCAN single point with band energies (6 atoms, 360 k-points, bands at 163 k-points): 28 s on 4 vCPUs (Intel Xeon).", "r²SCAN single point with band energies, 4 runs (6 atoms, 360 k-points): from 12 s (bands at 473 k-points) to 32 s (bands at 1,203 k-points) on 16 vCPUs (Intel Xeon), summing to 74 s.", "BoltzTraP2, band interpolation and Boltzmann transport, 3 runs (6 atoms, 5 bands): from 4 s (163 irreducible k-points) to 9 s (1,203 irreducible k-points) on 4 vCPUs (AMD EPYC), summing to 18 s.", "Together these used 23 vCPU-minutes."]}}